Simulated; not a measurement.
{"formula": "Sr3(BO3)P", "space_group": "P6_3/mmc", "property": "point defect", "of": {"defect": "Li on Sr's site", "site": ["Sr", "4f", "1/3", "2/3", 0.6009]}, "method": {"name": "DD-RSH-CAM supercell at one k-point, with the atoms held where r²SCAN left them after a search in PBEsol, and corrected for its size", "program": "VASP 6.6.1, with our DFT code for the band gap and the permittivities, and pydefect 0.10.1 for the correction", "known_error": "Four deep acceptors' levels were 0.4 to 1.2 eV deeper than measured."}, "notes": ["Charges from +1 to −1 were calculated, in a supercell of 64 atoms whose images lie 10.5 Å apart. There, at one mean-value k-point, away from Γ, VASP relaxed nine defect structures with PBEsol, and then, with r²SCAN, the best at each charge that the defect held. A relaxation stops, often at its first step in the second functional, once it is predicted to gain under 4 meV more in the first or 8 meV in the second, and that gain is counted. One that runs out of steps may have up to 50 meV left. The size correction (after Kumagai and Oba) uses a static permittivity of 10.5 to 12.6 by axis. Of two sites it is on the one that is lowest at a charge of −1, by 0.51 eV in PBEsol. Its other charges were started only there, and on another site its levels may differ.", "Only the nearest neighbours are listed, so longer bonds may be left out.", "In our tests on nine oxides of Zn, Cd or main-group metals, DD-RSH-CAM's gap was always wider than the measured one, by 0.7 eV on average. So this gap may be too wide, and levels may lie nearer one edge or both than is given.", "The remaining notes are on the crystal's structure and ground state.", "The gap in r²SCAN is typically 20 to 30% too narrow, by our tests."], "values": {"host_band_gap_eV": 3.57, "stable_charges": [0, -1], "further_charges_may_be_stable": true, "transition_levels": [{"charges": "0/-1", "above_valence_band_eV": 0.9, "below_conduction_band_eV": 2.67}]}, "structure": {"cell": {"a": 5.262, "c": 12.742}, "sites": [["Sr", "2b", 0, 0, 0.25], ["Sr", "4f", "1/3", "2/3", 0.6009], ["B", "2c", "1/3", "2/3", 0.25], ["P", "2a", 0, 0, 0], ["O", "6h", 0.4845, 0.969, 0.25]], "relaxed_in": "r²SCAN", "starting_structure": "a measured one from the Crystallography Open Database"}, "ground_state": {"method": "r²SCAN", "program": "our DFT code", "energy_above_hull_meV_per_atom": 0, "magnetic_order": "none"}, "notes_on_the_results": {"notes": ["VASP then ran DD-RSH-CAM on three of the defect's structures and on the perfect cell, with the atoms held. Those are the states that were stable in r²SCAN or might become so, and the hybrid hasn't tested any other charge. The valence-band top is the perfect cell's highest level, moved by r²SCAN's step from its k-point to the true top, and the gap of 3.6 eV is DD-RSH-CAM's by our DFT code. DD-RSH-CAM's share of exact exchange falls from 100% at short range to 23% at long range, which is the inverse of the crystal's electronic permittivity, and is half way between at 0.4 Å.", "As the Fermi level rises through the gap, the defect's charge goes from 0 to −1. (0/−1) lies 0.90 eV above the valence-band top and 2.67 eV below the conduction-band bottom. No positive state was found to be stable in the gap (but no starting structure put a second hole into the first one's distortion).", "Counting from the valence-band top, the study from r²SCAN's energies, in HSE06's gap of 2.9 eV, has (0/−1) at 0.78 eV. That puts (0/−1) 2.13 eV below HSE06's conduction-band bottom. That study's energy at a charge of 0 isn't plain r²SCAN's, whose self-interaction tends to spread a carrier. The trapped hole's energy is taken from its orbital, as calculated in the same structure without that carrier.", "At a charge of −1, it has 3 O at 1.96 Å, where Sr had 3 O at 2.52 Å and 3 P at 3.30 Å (of which 3 P are now 3.85 Å away), and lies 0.9 Å off the site. At a charge of 0, with one unpaired electron and 66% of the atoms' spin on one P, it has 3 O at 1.92 Å, where Sr had 3 O at 2.52 Å and 3 P at 3.30 Å (of which 3 P are now 3.88 to 3.91 Å away), and lies 0.9 Å off the site.", "With self-interaction taken out, the study in r²SCAN traps a hole 0.78 eV from the valence-band top, at a charge of 0. Methods can differ by half an eV or more on such a carrier, even on one structure."]}, "run_times": {"this_property": ["Our DFT code, r²SCAN DFPT permittivity and Born charges with their ground state (16 atoms, 75 k-points, further k-points of its own for the field's response): 12 s on 16 vCPUs (AMD EPYC).", "Our DFT code, RPA@r²SCAN dielectric matrix at one q-point with its ground state (16 atoms, 4 k-points, 1,275 empty bands, 150 eV screening cutoff): 30 s on 16 vCPUs (AMD EPYC).", "Our DFT code, DD-RSH-CAM single point (16 atoms, 50 k-points): 46 s on 16 vCPUs (AMD EPYC).", "Our DFT code, DD-RSH-CAM's screened stand-in single point with band energies (16 atoms, 50 k-points, bands at 2 k-points): 81 s on 16 vCPUs (AMD EPYC).", "Our DFT code, r²SCAN single point (16 atoms, 50 k-points): 11 s on 4 vCPUs (AMD EPYC).", "Our DFT code, HSE06 single point with band energies (16 atoms, 50 k-points, bands at 2 k-points): 55 s on 16 vCPUs (AMD EPYC).", "Our DFT code, r²SCAN single point with band energies (16 atoms, 108 k-points, bands at 4 k-points): 12 s on 4 vCPUs (AMD EPYC).", "Our DFT code, r²SCAN DFPT Γ-point phonons, permittivity and Born charges with their ground state (16 atoms, 75 k-points, further k-points of its own for the field's response): 39 s on 16 vCPUs (AMD EPYC).", "pydefect, finite-size charge corrections, 15 runs: 2 to 4 s each on 4 vCPUs (AMD EPYC), summing to 41 s.", "Its runs, timed or not, include those on the perfect crystal, and the semilocal search for the defect's structures."]}}